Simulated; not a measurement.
{"formula": "Y2Cu4Ge3Si", "space_group": "P-4m2", "property": "optical response and colour of a metal", "method": {"name": "r²SCAN", "program": "dft", "known_error": "In our tests on 21 metals, its reflectance near 633 nm missed the measured one by 4 percentage points in the median, but by 19 to 28 in copper, TiN and AuAl₂, and in an earlier test by 38 in VN."}, "notes": ["The spectrum is that of independent particles, without local fields or spin–orbit coupling. The free electrons' damping isn't calculated, but taken as 0.1 eV. The transitions between bands are smeared by 0.1 eV, and their lifetimes, which would smooth peaks and dips, are left out.", "A reflectance is a flat surface's at normal incidence, and the colour is that of its mirror reflection in daylight. They and ε are means over polarisations. The film is free-standing and has that mean ε, and the sunlight is AM1.5G. The sphere is far smaller than the wavelength, and a value for a range is a mean over photon energy. The dip is the lowest clear local minimum from 390 to 750 nm, and its place is only rough.", "r²SCAN puts the filled d bands of Cu too high, so any transitions from them begin too low, in a true metal by some tenths of an eV.", "The lowest plasmon is taken as the first energy at which ε₁ rises through zero with an ε₂ under 2, or under 5 if that zero is sharp. The strongest peak of energy loss can lie far higher. Over 8 eV ε₁ often grazes zero, so the plasmon can be many eV wide, and another zero could have counted. Its energy hasn't been tested against measurement."], "structure": {"cell": {"a": 4.057, "c": 10.003}, "sites": [["Y", "2g", 0, 0.5, 0.2488], ["Cu", "1a", 0, 0, 0], ["Cu", "1b", 0.5, 0.5, 0], ["Cu", "2g", 0, 0.5, 0.6297], ["Ge", "1c", 0.5, 0.5, 0.5], ["Ge", "2g", 0, 0.5, 0.8658], ["Si", "1d", 0, 0, 0.5]], "relaxed_in": "r²SCAN", "starting_structure": "a calculated one from the Alexandria database"}, "values": {"unscreened_plasma_energy_of_free_electrons_eV": 4.74, "least_unscreened_plasma_energy_over_polarisations_eV": 4.36, "polarisation_of_plasmon_and_onset": "across c", "lowest_plasmon_eV": 15.82, "interband_onset_eV": null, "reflectance_percent": {"450 nm": 54, "550 nm": 52, "633 nm": 50, "650 nm": 50}, "permittivity_at_633_nm": {"ε1": 2.6, "ε2": 18}, "dip_in_reflectance": {"wavelength_nm": 660, "reflectance_percent": 50}, "interband_ε2": {"0.5 eV": 60, "0.75 eV": 35, "1 eV": 24, "1.25 eV": 18, "1.5 eV": 19, "2 eV": 18, "3 eV": 14, "5 eV": 8.9}, "colour_CIELAB": {"L*": 77, "a*": 0, "b*": -2, "C*": 2}, "sunlight_absorbed_by_an_opaque_piece_percent": 41, "daylight_through_a_10_nm_film_percent": 24, "width_of_hyperbolic_range_eV": 0.0, "absorption_of_a_small_sphere_in_water_um2_per_um3": {"400 to 700 nm": 15, "700 to 1350 nm": 6.8}, "mean_interband_ε2_from_800_to_2500_nm": 28}, "ground_state": {"method": "r²SCAN", "program": "dft", "energy_above_hull_meV_per_atom": 61, "magnetic_order": "none"}, "notes_on_the_results": {"notes": ["The free electrons' plasma energy is 4.74 eV (4.9 across c and 4.4 along c). The plasmon is given for light polarised across c, where the crystal conducts best. That polarisation's ε₁ first rises through zero at 1.78 eV, but with an ε₂ of 16 that is too damped to count as a plasmon. The lowest zero that is sharp, or has little loss, is the plasmon at 15.82 eV.", "For light polarised across c, the ε₂ of the transitions between bands is already over 1 at 0.3 eV, the lowest energy that is looked at, so no onset is given. A clear window, in which it stays under 1 just above the plasmon, is looked for only where the plasmon lies under 5 eV.", "The absorption of a small sphere of it in water has no strong, clear peak between 0.5 and 5 eV, but rises to 58 μm² per μm³ by 5 eV. The sphere's plasmon needs ε₁ near −3.5 and a small ε₂.", "From 3.43 eV to 4.00 eV, ε₁ is negative for one polarisation and positive for another, and that is the widest of several such stretches. But to count as hyperbolic it has to be larger in size than ε₂ in both, and no such range is 0.05 eV wide. Within that stretch it comes nearest at 3.68 eV, where ε is −2.9 + 11i across c and 0.62 + 11i along c."]}, "run_times": {"this_property": ["r²SCAN single point with independent-particle optics (10 atoms, 384 k-points, 192-point k-mesh for the optics, 133 bands, k·p interpolation between the k-points): 1.7 min on 4 vCPUs (Intel Xeon)."]}}